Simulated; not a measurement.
{"material": "amorphous SiO₂/largely crystalline HfO₂ with an oxide layer of 50% Tb and 50% Tm", "family": "dipole layers between amorphous silica and largely crystalline hafnia", "design": {"dopant": "Tb", "codopant": "Tm", "share": 50}, "added_cations_1e14_per_cm2": {"Tb": 3.63, "Tm": 3.63}, "method": "Learned potentials made this structure. NEP89 quenched the two films, and PET-MAD relaxed them, and then, with every mass set to 25 u, melted the middle of the stack at 5000 K, held it at 3200 K for 4.5 ps, cooled it to 1400 K in 9 ps and then to 100 K, and relaxed it. r²SCAN in our DFT code at 500 eV (PAW, Γ point, dipole correction) then relaxed it for up to 12 steps, towards 0.12 eV/Å. Atoms tagged 0 stayed where the potentials put them, and those tagged 2 moved as one body. The undoped stacks' and crystalline oxides' values were calculated beforehand in our DFT code, with the same PAW files. A threshold shift is the vacuum step of a blank, which is the same stack with a layer of HfO₂, less this stack's. The learned potential is poor for open 4f shells, so it melted Y in place of Tb, and only the DFT relaxation tells the two apart. There Tb is trivalent, with its 4f electrons held in the core, so their levels are left out of the gap. The learned potential is poor for open 4f shells, so it melted Lu in place of Tm, and only the DFT relaxation tells the two apart. There Tm is trivalent, with its 4f electrons held in the core, so their levels are left out of the gap.", "check_against_measurements": "This method missed its check: for six elements, differences between mean shifts were 0.32 V off, where 0.25 was allowed and predicting no change gives 0.44. That supports a large change's direction, and not its size. The other quantities are unchecked. No measured shift was compared for Tb. No measured shift was compared for Tm.", "limits": "There is no silicon channel, gate metal or fixed charge, and the layer was put at the interface by hand. The potentials have no explicit long-range electrostatics. PET-MAD's energies favour large dipoles more than r²SCAN's do, so it probably exaggerates differences between layers. The slab's free faces can set its gap. The melt's height is fixed by an assumed volume for each oxide, which the added thickness mostly repeats.", "note": "This is one small glass. Its step scatters from glass to glass by 0.6 to 1.2 V, depending on the layer, so only the mean of many is a prediction. A state's shares are as our DFT code divides it among the atoms, and another division would give other shares.", "caution": "Some of these results are doubtful; see the notes after them.", "zero_of_the_shifts": "The blank only adds HfO₂ to HfO₂, which should shift nothing, yet its vacuum step lies 0.26 ± 0.05 V from that of the stack with no layer, for an unknown cause. So the zero of these shifts is unsure by about that much, and those from the blank were mostly more negative than the measured ones.", "threshold_shift_of_all_cells_V": {"mean": -0.295, "standard_error": 0.077, "cells": 128, "mean_from_the_stack_with_no_layer": -0.03}, "r2SCAN": {"vacuum_step_hafnia_less_silica_eV": -0.387, "slab_gap_eV": 4.391, "highest_filled_state_shares": {"Si": 0.0, "O": 0.96, "Hf": 0.04, "Tm": 0.0, "Tb": 0.0}, "lowest_empty_state_shares": {"Si": 0.19, "O": 0.63, "Hf": 0.09, "Tm": 0.06, "Tb": 0.03}, "threshold_shift_V": -0.235, "largest_force_left_eV_per_angstrom": 0.119, "dopants": {"Tb": {"effective_coordination_number": 5.88, "oxygen_bond_angstrom": 2.293, "share_of_its_oxygens_on_Si": 0.62, "share_of_its_oxygens_on_Hf": 0.52}, "Tm": {"effective_coordination_number": 5.63, "oxygen_bond_angstrom": 2.247, "share_of_its_oxygens_on_Si": 0.26, "share_of_its_oxygens_on_Hf": 0.79}}, "Si_O_Si_bridges": 39, "oxygens_on_one_Si": 18, "O_O_bonds": 0}, "structure_from_the_learned_potentials": {"cell_angstrom": [10.5, 10.5, 29.0], "elements": "Si O O Si Si O O O O Si O O O Si O Si O Si O O O O Si O Si Si Si Si O O Si O O O Si Si Si Si O O O O Si O O O Si O O O O O O O O Si O O O O O O O O O Si O Si O Si O Si O O O Hf O O Hf O Hf Hf Hf O O Hf Hf O Hf O O O Hf O Hf O O O O O Hf Hf O O Hf O Hf O O O O O O Hf Hf O O Hf O O O O O Hf O Hf O O O Hf O Hf O O O Hf Hf O O Hf O O O O Tm O O O O Tb O O Tb Tm O Tm Tm Tb O O O O Tb O", "tags": "01111010111010101101110001110011001101001000010100111111110111100010000121221121212121122221121111212221221111211112212212112222221221121211212111111111111111111111", "positions_angstrom": [[6.169, 8.598, 8.446], [0.749, 10.118, 11.571], [9.763, 3.25, 9.445], [9.664, 10.062, 11.168], [6.739, 3.458, 11.662], [3.147, 6.063, 6.687], [1.681, 7.651, 11.272], [7.966, 6.501, 5.943], [5.306, 8.179, 9.736], [7.041, 2.856, 16.509], [4.134, 5.515, 13.936], [3.481, 0.656, 8.107], [5.251, 6.371, 11.569], [1.668, 5.991, 7.377], [7.972, 3.162, 15.25], [1.436, 3.488, 6.078], [2.081, 10.225, 15.701], [4.08, 2.507, 16.857], [7.749, 8.847, 8.637], [0.569, 8.379, 13.595], [5.019, 1.116, 10.14], [10.304, 5.708, 10.413], [9.06, 3.06, 6.423], [9.16, 4.525, 7.068], [2.323, 1.757, 8.294], [9.604, 4.23, 10.7], [5.463, 5.769, 13.041], [1.38, 6.296, 10.429], [2.502, 4.258, 5.065], [5.231, 5.897, 5.287], [8.622, 7.732, 9.436], [7.293, 1.303, 16.932], [0.892, 1.212, 8.816], [1.892, 6.64, 8.857], [6.123, 7.606, 10.999], [1.142, 4.409, 12.575], [6.396, 6.218, 6.431], [3.195, 10.056, 14.552], [6.425, 4.864, 7.368], [9.197, 1.808, 7.457], [10.438, 3.539, 11.908], [5.918, 7.503, 7.286], [6.14, 3.351, 6.791], [2.119, 2.193, 6.742], [5.834, 2.175, 7.861], [3.089, 2.796, 9.384], [3.899, 4.96, 5.714], [6.315, 8.817, 12.044], [10.445, 3.09, 5.483], [4.702, 3.563, 6.042], [3.973, 0.934, 14.178], [3.885, 2.347, 12.001], [1.788, 3.461, 13.692], [6.957, 1.987, 12.296], [7.554, 7.008, 10.457], [4.285, 2.603, 10.491], [2.056, 5.067, 11.341], [9.232, 0.719, 10.072], [7.493, 2.953, 5.908], [6.075, 4.269, 12.941], [5.59, 3.585, 10.474], [9.595, 8.602, 10.388], [5.426, 2.957, 15.99], [9.209, 6.753, 8.275], [0.376, 6.528, 6.456], [5.028, 0.92, 8.525], [8.047, 4.257, 11.141], [9.854, 1.72, 8.939], [5.696, 10.062, 8.025], [9.309, 6.097, 6.826], [1.32, 4.409, 7.438], [1.449, 8.868, 12.354], [7.463, 10.222, 22.118], [9.018, 1.318, 19.204], [2.209, 2.486, 23.883], [5.713, 3.858, 22.408], [9.062, 3.773, 20.246], [7.175, 3.735, 17.924], [3.965, 6.441, 23.511], [4.289, 9.066, 18.095], [2.213, 3.856, 22.41], [0.512, 6.825, 14.863], [9.212, 9.108, 22.41], [5.832, 1.284, 19.621], [5.716, 5.296, 23.934], [7.45, 2.415, 19.778], [0.484, 8.108, 19.5], [7.462, 7.696, 21.926], [0.465, 6.443, 23.511], [0.46, 7.695, 21.926], [9.213, 7.737, 23.884], [5.897, 6.731, 19.547], [4.574, 7.002, 15.421], [5.715, 0.046, 23.933], [8.302, 7.812, 16.812], [9.924, 1.324, 15.866], [3.507, 6.014, 19.307], [2.621, 0.935, 19.368], [2.21, 7.736, 23.886], [2.213, 3.293, 20.312], [2.212, 9.107, 22.412], [7.465, 6.442, 23.51], [3.958, 7.695, 21.927], [5.692, 9.043, 20.375], [0.463, 1.193, 23.508], [0.463, 10.22, 22.12], [9.26, 0.164, 17.447], [7.493, 9.341, 18.172], [4.49, 5.701, 16.916], [0.327, 5.333, 16.438], [0.459, 2.444, 21.924], [2.241, 8.838, 20.315], [2.826, 3.023, 16.009], [2.504, 10.067, 17.689], [0.752, 2.011, 19.632], [9.213, 0.046, 23.934], [3.956, 2.444, 21.925], [5.214, 5.109, 18.734], [0.465, 4.972, 22.121], [2.214, 0.045, 23.934], [0.571, 6.189, 19.18], [5.71, 2.488, 23.879], [6.224, 6.841, 13.959], [4.052, 7.947, 19.753], [2.216, 5.294, 23.935], [3.963, 1.194, 23.509], [9.21, 2.488, 23.88], [3.963, 4.971, 22.12], [5.711, 7.737, 23.882], [9.213, 3.858, 22.408], [4.102, 3.318, 18.249], [7.464, 1.194, 23.507], [3.962, 10.22, 22.12], [1.938, 8.111, 17.969], [0.44, 5.6, 13.395], [5.712, 9.108, 22.409], [4.061, 2.145, 19.937], [7.458, 2.447, 21.923], [5.692, 3.803, 20.274], [7.391, 8.104, 19.785], [9.214, 5.296, 23.934], [9.234, 8.817, 20.307], [7.464, 4.973, 22.118], [2.449, 6.905, 15.562], [2.177, 6.033, 17.57], [6.551, 10.458, 14.251], [4.313, 9.016, 15.14], [8.388, 9.664, 15.708], [6.326, 7.807, 16.286], [5.887, 9.994, 16.685], [9.003, 7.158, 15.063], [2.845, 9.451, 13.023], [5.394, 0.371, 12.468], [9.578, 4.894, 18.536], [0.451, 3.188, 18.082], [8.319, 1.137, 14.355], [7.674, 8.608, 13.841], [0.613, 3.136, 15.85], [8.261, 6.637, 18.464], [4.119, 0.932, 17.109], [9.956, 8.672, 17.653], [8.82, 10.14, 12.565], [3.909, 3.202, 13.994], [0.645, 0.319, 18.277]]}, "structure_after_r2SCAN": {"cell_angstrom": [10.5, 10.5, 29.0], "elements": "Si O O Si Si O O O O Si O O O Si O Si O Si O O O O Si O Si Si Si Si O O Si O O O Si Si Si Si O O O O Si O O O Si O O O O O O O O Si O O O O O O O O O Si O Si O Si O Si O O O Hf O O Hf O Hf Hf Hf O O Hf Hf O Hf O O O Hf O Hf O O O O O Hf Hf O O Hf O Hf O O O O O O Hf Hf O O Hf O O O O O Hf O Hf O O O Hf O Hf O O O Hf Hf O O Hf O O O O Tm O O O O Tb O O Tb Tm O Tm Tm Tb O O O O Tb O", "tags": "01111010111010101101110001110011001101001000010100111111110111100010000121221121212121122221121111212221221111211112212212112222221221121211212111111111111111111111", "positions_angstrom": [[6.169, 8.598, 8.446], [0.807, 10.161, 11.496], [9.807, 3.253, 9.451], [9.715, 10.066, 11.132], [6.778, 3.485, 11.571], [3.147, 6.063, 6.687], [1.763, 7.702, 11.249], [7.966, 6.501, 5.943], [5.323, 8.191, 9.74], [7.286, 3.045, 16.397], [4.219, 5.605, 13.895], [3.481, 0.656, 8.107], [5.285, 6.386, 11.532], [1.668, 5.991, 7.377], [8.255, 3.33, 15.156], [1.436, 3.488, 6.078], [2.251, 10.375, 15.702], [4.314, 2.744, 16.805], [7.749, 8.847, 8.637], [0.692, 8.459, 13.558], [5.026, 1.138, 10.126], [10.344, 5.744, 10.419], [9.06, 3.06, 6.423], [9.16, 4.525, 7.068], [2.323, 1.757, 8.294], [9.648, 4.263, 10.691], [5.546, 5.785, 12.992], [1.418, 6.336, 10.436], [2.502, 4.258, 5.065], [5.231, 5.897, 5.287], [8.644, 7.748, 9.431], [7.524, 1.46, 16.716], [0.892, 1.212, 8.816], [1.892, 6.64, 8.857], [6.154, 7.635, 11.001], [1.21, 4.44, 12.564], [6.396, 6.218, 6.431], [3.304, 10.171, 14.506], [6.425, 4.864, 7.368], [9.197, 1.808, 7.457], [10.468, 3.601, 11.923], [5.918, 7.503, 7.286], [6.14, 3.351, 6.791], [2.119, 2.193, 6.742], [5.834, 2.175, 7.861], [3.105, 2.817, 9.345], [3.899, 4.96, 5.714], [6.345, 8.839, 12.047], [10.445, 3.09, 5.483], [4.702, 3.563, 6.042], [4.114, 1.031, 14.147], [3.913, 2.407, 11.953], [1.883, 3.467, 13.642], [7.021, 2.017, 12.167], [7.59, 7.043, 10.471], [4.31, 2.639, 10.449], [2.104, 5.101, 11.322], [9.229, 0.712, 10.047], [7.493, 2.953, 5.908], [6.108, 4.271, 12.868], [5.619, 3.616, 10.392], [9.658, 8.614, 10.336], [5.657, 3.161, 15.912], [9.209, 6.753, 8.275], [0.376, 6.528, 6.456], [5.028, 0.92, 8.525], [8.08, 4.315, 11.081], [9.854, 1.72, 8.939], [5.696, 10.062, 8.025], [9.309, 6.097, 6.826], [1.32, 4.409, 7.438], [1.546, 8.952, 12.306], [7.74, 10.495, 22.048], [9.207, 1.535, 19.092], [2.486, 2.759, 23.813], [5.99, 4.13, 22.338], [9.35, 3.986, 20.185], [7.451, 3.894, 17.823], [4.242, 6.714, 23.441], [4.532, 9.281, 18.025], [2.49, 4.129, 22.34], [0.663, 6.934, 14.847], [9.489, 9.381, 22.341], [6.091, 1.544, 19.561], [5.993, 5.569, 23.864], [7.706, 2.665, 19.721], [0.747, 8.396, 19.428], [7.739, 7.969, 21.856], [0.742, 6.716, 23.441], [0.737, 7.968, 21.856], [9.49, 8.01, 23.814], [6.134, 6.982, 19.526], [4.742, 7.133, 15.316], [5.992, 0.319, 23.864], [8.499, 7.97, 16.745], [10.174, 1.449, 15.899], [3.776, 6.243, 19.252], [2.87, 1.229, 19.271], [2.487, 8.009, 23.816], [2.476, 3.54, 20.241], [2.489, 9.38, 22.342], [7.742, 6.715, 23.44], [4.235, 7.968, 21.857], [5.967, 9.302, 20.3], [0.74, 1.466, 23.438], [0.74, 10.493, 22.05], [9.506, 0.29, 17.44], [7.711, 9.519, 18.061], [4.751, 5.942, 16.865], [0.494, 5.511, 16.452], [0.736, 2.717, 21.854], [2.53, 9.12, 20.231], [3.031, 3.253, 15.985], [2.749, 10.279, 17.687], [1.015, 2.237, 19.618], [9.49, 0.319, 23.864], [4.234, 2.717, 21.855], [5.48, 5.369, 18.684], [0.742, 5.245, 22.051], [2.491, 0.318, 23.865], [0.79, 6.464, 19.122], [5.987, 2.76, 23.81], [6.383, 6.817, 13.875], [4.326, 8.179, 19.708], [2.493, 5.567, 23.866], [4.24, 1.466, 23.439], [9.487, 2.76, 23.81], [4.24, 5.244, 22.051], [5.988, 8.01, 23.812], [9.49, 4.131, 22.338], [4.375, 3.575, 18.184], [7.741, 1.467, 23.437], [4.239, 10.493, 22.051], [2.202, 8.312, 17.913], [0.582, 5.633, 13.438], [5.99, 9.381, 22.34], [4.326, 2.401, 19.873], [7.736, 2.72, 21.854], [5.965, 4.066, 20.202], [7.645, 8.341, 19.726], [9.491, 5.569, 23.864], [9.484, 9.083, 20.223], [7.741, 5.246, 22.048], [2.613, 7.025, 15.51], [2.401, 6.231, 17.55], [6.703, 10.556, 14.226], [4.439, 9.125, 15.03], [8.638, 9.802, 15.63], [6.559, 8.031, 16.032], [6.077, 10.188, 16.559], [9.157, 7.244, 15.014], [2.922, 9.592, 12.967], [5.495, 0.413, 12.446], [9.831, 5.127, 18.462], [0.698, 3.35, 18.034], [8.532, 1.183, 14.413], [7.748, 8.642, 13.852], [0.787, 3.314, 15.797], [8.426, 6.813, 18.395], [4.33, 1.166, 17.049], [10.18, 8.784, 17.549], [8.888, 10.132, 12.523], [4.033, 3.28, 13.933], [0.846, 0.342, 18.43]]}, "notes_on_the_results": {"known_limit": "Where our DFT code holds a lanthanide's 4f shell in the core, it uses pslibrary's PAW files with an added f projector. That projector was set by agreement with VASP, so a repeat in VASP isn't wholly independent. "}, "run_times": ["melt and quench of 2 cells with the learned potential PET-MAD, 64 runs (164 atoms): 1,967 to 5,433 s each on 4 vCPUs (AMD EPYC, Intel Xeon).", "r²SCAN relaxation in our DFT code, 128 runs (164 atoms): 155 to 978 s each on 16 vCPUs (AMD EPYC, Intel Xeon).", "HSE06 single point in our DFT code, 4 runs (164 atoms): 608 to 1,750 s each on 16 vCPUs (AMD EPYC, Intel Xeon)."]}